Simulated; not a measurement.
{"formula": "MnNi4Zn", "space_group": "C2/m", "property": "Bader charges", "method": {"name": "r²SCAN, with Bader's analysis of the density", "program": "our DFT code", "known_error": "In our tests on over 100 crystals, our DFT code's and VASP's mean charges of an element differed by 0.01 e in the median, and by about 0.3 e at most, in perchlorates, where our DFT code's match a calculation with all the electrons."}, "notes": ["A Bader charge is not an oxidation state: in a salt it's usually smaller, and in an alloy it also counts how the atoms share the space.", "Our own script averages the atoms' charges, and gives any maximum of the density on a bond between two like atoms of a non-metal or metalloid to those atoms.", "Electrons between the atoms, as in an electride, count as an atom's unless the density has a maximum there.", "The remaining notes are on the crystal's structure and ground state.", "A non-collinear magnetic order, of which none was calculated, may be lower.", "r²SCAN can give a metal moments that are too large, or that the real one lacks, and can choose the wrong order."], "caution": "The crystal's structure or ground state is in some doubt; see the notes after the results.", "values": {"mean_charges_e": {"Mn": 0.65, "Ni": -0.21, "Zn": 0.18}, "mean_basin_volumes_Å3": {"Mn": 10.4, "Ni": 11.7, "Zn": 11.0}}, "structure": {"cell": {"a": 8.107, "b": 3.457, "c": 5.134, "beta": 108.69}, "sites": [["Mn", "2a", 0, 0, 0], ["Ni", "4i", 0.3334, 0, 0.1703], ["Ni", "4i", 0.3329, 0, 0.665], ["Zn", "2c", 0, 0, 0.5]], "relaxed_in": "r²SCAN", "starting_structure": "a calculated one from the Alexandria database"}, "ground_state": {"method": "r²SCAN", "program": "our DFT code", "energy_above_hull_meV_per_atom": 101, "magnetic_order": "ferromagnetic", "kind_of_order_is_decided_in_this_method": false}, "notes_on_the_results": {"notes": ["The remaining notes are on the crystal's structure and ground state.", "The magnetic order is undecided, since the lowest states are too close to rank with confidence."]}, "run_times": {"this_property": ["Our DFT code, r²SCAN single point with Bader charges (6 atoms, 1,470 k-points, spin-polarised): 49 s on 16 vCPUs (AMD EPYC)."]}}